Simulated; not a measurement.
{"formula": "Cs2AgCl3", "space_group": "Pnma", "property": "lattice thermal conductivity", "of": {"temperature_K": 300}, "method": {"name": "the phonons' Boltzmann equation with three-phonon, four-phonon and isotope scattering, and wave-like tunnelling between branches, on forces from r²SCAN+rVV10", "program": "The DFT code, phono3py 4.13 and FourPhonon 1.3, with our own scripts for the force constants", "known_error": "In our tests near 300 K, some in PBEsol, crystals that were too anharmonic for this method or had imaginary modes came out at 0.3 to 4 times the measured value."}, "notes": ["An element's sites are numbered in the order in which the structure lists them.", "Wavevectors q are in the reciprocal axes of the conventional cell.", "The remaining notes are on the crystal's structure and ground state.", "r²SCAN+rVV10 puts Cu's and Ag's filled d levels too high, so such a compound's gap is typically 1 to 2 eV too narrow, and can close."], "caution": "Some of these results are doubtful; see the notes after them.", "values": {"conductivity_W_per_m_K": null}, "structure": {"cell": {"a": 13.087, "b": 4.513, "c": 13.685}, "sites": [["Cs", "4c", 0.0127, 0.25, 0.173], ["Cs", "4c", 0.1732, 0.25, 0.5188], ["Ag", "4c", 0.2544, 0.25, 0.8005], ["Cl", "4c", 0.137, 0.25, 0.951], ["Cl", "4c", 0.2765, 0.25, 0.2106], ["Cl", "4c", 0.4421, 0.25, 0.8595]], "relaxed_in": "r²SCAN+rVV10", "starting_structure": "a measured one from the Crystallography Open Database"}, "ground_state": {"method": "r²SCAN+rVV10", "program": "dft", "energy_above_hull_meV_per_atom": 6, "magnetic_order": "none"}, "notes_on_the_results": {"notes": ["The conductivity isn't settled, since in displacements as large as thermal motion's at 300 K the cubic forces are 38.7% of the harmonic ones, and we trust force constants of the lattice at rest only up to 30%. Its phonons' widths are on average 7.4% of their frequencies. The fitted force constants give no imaginary phonon.", "The solution itself came to 0.50 W/(m K), as a mean over directions. That and the figures below may be far off, and count as no values. In our tests, crystals that were too anharmonic mostly came out at 0.4 to 0.9 times their measured conductivities, but CuI at 4 times. The force constants were fitted to the forces in 58 randomly displaced supercells, with Born charges found by perturbation theory with r²SCAN.", "By direction, the solution came to 0.46 W/(m K) along a, 0.57 along b and 0.46 along c.", "The heat capacity is 1.20 MJ/(m³ K). In displacements as large as classical thermal motion's, the cubic forces are 39% of the harmonic ones. The strongest bonds set that figure, which says little of a loosely held atom. Over all the modes, most of which carry little heat, the phonons' widths are on average 7.4% of their frequencies. Four-phonon collisions make 17% of the scattering of those that carry the heat.", "Half of the heat is carried by phonons below 23 cm⁻¹, and nine tenths below 53, in a spectrum that reaches 215 and whose widest gap runs from 79 to 99. Half is carried by free paths of over 8.8 nm, in modes that hold 1.1% of the heat capacity. Half is carried by phonons that are faster than 1.1 km/s, and half by those that live longer than 8.1 ps. These medians follow whichever modes still carry the heat, so more scattering can raise them.", "By frequency, in steps of 10 cm⁻¹ from zero, the shares of the heat are 10, 34, 20, 14, 10, 6 and 3%, with 3% above 70. By branch, counted from the lowest at each wavevector, the first 6 carry 17, 16, 24, 4, 4 and 4%, and the other 66 together 31%.", "These are the 8 modes with the largest shares of the heat on this mesh of 325 wavevectors, each with its number of equivalent wavevectors, its frequency, speed and lifetime, and their joint share: branch 3 at q = (0, 0, 1/5), ×2, 13 cm⁻¹, 2.7 km/s, 47 ps, 5.0%; branch 3 at q = (1/5, 0, 0), ×2, 14 cm⁻¹, 2.5 km/s, 34 ps, 3.4%; branch 3 at q = (0, 1/13, 0), ×2, 15 cm⁻¹, 2.5 km/s, 23 ps, 2.8%; branch 3 at q = (1/5, 0, 1/5), ×4, 19 cm⁻¹, 2.5 km/s, 16 ps, 2.7%; branch 3 at q = (1/5, 1/13, 0), ×4, 19 cm⁻¹, 2.4 km/s, 12 ps, 2.0%; branch 1 at q = (0, 1/13, 1/5), ×4, 8 cm⁻¹, 1.1 km/s, 60 ps, 2.0%; branch 3 at q = (0, 1/13, 1/5), ×4, 20 cm⁻¹, 2.4 km/s, 12 ps, 1.9%; branch 2 at q = (1/5, 0, 1/5), ×4, 10 cm⁻¹, 1.4 km/s, 31 ps, 1.6%. The modes nearest Γ also stand for the longer waves that the mesh misses, so their shares, and those of the lowest frequencies, depend on the mesh. The four-phonon rates are sampled at random, so the lifetime and share of a mode that is scattered mostly that way can be far off.", "It would be 18% higher without four-phonon scattering, the same with one isotope of each element, and 1% lower by relaxation times, which treat every collision as resisting the flow. Tunnelling between modes gives 28% of it, or 0.14 W/(m K), which is left out of the shares of the heat above. Our own correction for the longest sound waves, which phono3py's mesh samples poorly, gives 9% of the conductivity. In grains of 100 nm, whose walls scatter every phonon, it is 0.44 W/(m K), or 88% as much. That includes 0.14 W/(m K) of tunnelling, which was calculated again with the walls' scattering added to the modes' widths. Of the heat in those grains, tunnelling aside, half is carried below 27 cm⁻¹ and nine tenths below 56, and the lowest three branches carry 50%. With tunnelling, the conductivity within such a grain is 0.40 W/(m K) along a, 0.52 along b and 0.39 along c. Tunnelling isn't calculated again for the mean values without four-phonon scattering and with one isotope of each element, but is held at 0.14 W/(m K).", "By the fitted force constants, the lowest optical mode at Γ is 26 cm⁻¹, moving the atoms mostly along b, with 75% of its kinetic energy on Cs (57% on Cs1 and 18% on Cs2) and 21% on Cl (11% on Cl1); and the lowest mode of the waves that double the cell, at q = (1/2, 0, 0), is 16 cm⁻¹, moving the atoms mostly along b, with 50% of its kinetic energy on Cs (27% on Cs2 and 23% on Cs1), 29% on Ag and 20% on Cl. Under 40 cm⁻¹ the fit can be off by tens of cm⁻¹, and can hide a weak instability. A mode can be low because its atoms are heavy, so these shares needn't show which atom is held most loosely.", "At 300 K its phonons are strongly damped. Heat then also shifts their frequencies, which is left out, and can change the value by a third or more.", "A separate calculation of its harmonic spectrum, by frozen waves, found no imaginary mode at its own wavevectors."]}, "run_times": {"this_property": ["Drawing of randomly displaced supercells: 2 s on 4 vCPUs (AMD EPYC).", "r²SCAN+rVV10 single point, 62 runs: from 8 s (72 atoms, 1 k-point) to 34 s (120 atoms, 3 k-points) on 16 vCPUs, summing to 18 min.", "r²SCAN DFPT permittivity and Born charges with their ground state (24 atoms, 12 k-points, further k-points of its own for the field's response): 43 s on 16 vCPUs (AMD EPYC).", "phono3py and FourPhonon, phonon Boltzmann transport with three-phonon scattering and randomly sampled four-phonon processes, after a fit of force constants to given forces (24 atoms, 325 three-phonon q-points): 9.6 min on 16 vCPUs (Intel Xeon).", "Together these used 7.5 vCPU-hours."]}}